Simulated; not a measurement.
{"material": "amorphous SiO₂/largely crystalline HfO₂ with an oxide layer of 75% Sc and 25% Ag", "family": "dipole layers between amorphous silica and largely crystalline hafnia", "design": {"dopant": "Sc", "codopant": "Ag", "share": 25}, "added_cations_1e14_per_cm2": {"Ag": 1.81, "Sc": 5.44}, "method": "Learned potentials made this structure. NEP89 quenched the two films, and PET-MAD relaxed them, and then, with every mass set to 25 u, melted the middle of the stack at 5000 K, held it at 3200 K for 4.5 ps, cooled it to 1400 K in 9 ps and then to 100 K, and relaxed it. r²SCAN at 500 eV (PAW, Γ point, dipole correction) then relaxed it for up to 12 steps, towards 0.12 eV/Å. Atoms tagged 0 stayed where the potentials put them, and those tagged 2 moved as one body. The undoped stacks' and crystalline oxides' values were calculated beforehand in the DFT code, with the same PAW files. A threshold shift is the vacuum step of a blank, which is the same stack with a layer of HfO₂, less this stack's.", "check_against_measurements": "This method missed its check: for six elements, differences between mean shifts were 0.32 V off, where 0.25 was allowed and predicting no change gives 0.44. That supports a large change's direction, and not its size. The other quantities are unchecked. No measured shift was compared for Ag. Measured with Sc alone, in other stacks: −0.05 V for a whole film of its oxide, with fixed charge taken out (Adachi et al., ECS Transactions 11(4), 157, 2007).", "limits": "There is no silicon channel, gate metal or fixed charge, and the layer was put at the interface by hand. The potentials have no explicit long-range electrostatics. PET-MAD's energies favour large dipoles more than r²SCAN's do, so it probably exaggerates differences between layers. The slab's free faces can set its gap. The melt's height is fixed by an assumed volume for each oxide, which the added thickness mostly repeats.", "note": "This is one small glass. Its step scatters from glass to glass by 0.6 to 1.2 V, depending on the layer, so only the mean of many is a prediction. A state's shares are as the DFT code divides it among the atoms, and another division would give other shares.", "zero_of_the_shifts": "The blank only adds HfO₂ to HfO₂, which should shift nothing, yet its vacuum step lies 0.26 ± 0.05 V from that of the stack with no layer, for an unknown cause. So the zero of these shifts is unsure by about that much, and those from the blank were mostly more negative than the measured ones.", "threshold_shift_of_all_cells_V": {"mean": -0.388, "standard_error": 0.074, "cells": 125, "mean_from_the_stack_with_no_layer": -0.122}, "r2SCAN": {"vacuum_step_hafnia_less_silica_eV": -0.096, "slab_gap_eV": 3.121, "highest_filled_state_shares": {"O": 0.94, "Si": 0.0, "Hf": 0.05, "Ag": 0.02, "Sc": 0.0}, "lowest_empty_state_shares": {"O": 0.2, "Si": 0.01, "Hf": 0.02, "Ag": 0.0, "Sc": 0.77}, "threshold_shift_V": -1.194, "largest_force_left_eV_per_angstrom": 0.118, "dopants": {"Ag": {"effective_coordination_number": 3.59, "oxygen_bond_angstrom": 2.389, "share_of_its_oxygens_on_Si": 0.38, "share_of_its_oxygens_on_Hf": 0.88}, "Sc": {"effective_coordination_number": 4.51, "oxygen_bond_angstrom": 2.064, "share_of_its_oxygens_on_Si": 0.33, "share_of_its_oxygens_on_Hf": 0.67}}, "Si_O_Si_bridges": 42, "oxygens_on_one_Si": 12, "O_O_bonds": 0}, "structure_from_the_learned_potentials": {"cell_angstrom": [10.5, 10.5, 28.0], "elements": "O O O Si O Si Si Si Si O O O Si O O Si O O Si O Si O O Si O Si O Si O Si O O O O O Si O O Si O Si O O O O O O Si O O O O O O O Si O Si Si Si Si O Si O O O O O Si O O O O Hf O Hf Hf O O O O O O O O O Hf Hf O O O Hf O Hf O O O O Hf O Hf O O O Hf O Hf Hf O O O O Hf Hf Hf O Hf Hf O Hf O O O Hf Hf Hf O O O Hf O Hf O O O O O O O O Hf O O O Ag O O Sc Sc O Sc Ag Sc O O O O Sc O Sc O O", "tags": "101001111001011111000011000010001111110101010010000100011110101101010100221221221222211121211122222122112111212212211112111122121221112121111222111111111111111111", "positions_angstrom": [[2.774, 5.076, 10.052], [8.64, 5.703, 7.325], [2.194, 9.802, 8.914], [5.654, 4.928, 6.515], [6.681, 10.021, 8.625], [5.321, 1.905, 9.045], [9.494, 7.185, 12.619], [1.658, 8.331, 11.886], [1.536, 4.779, 9.023], [6.353, 4.644, 7.962], [8.553, 8.902, 7.207], [0.468, 3.944, 9.927], [1.719, 0.686, 8.306], [7.568, 0.908, 12.023], [6.72, 6.272, 11.293], [7.163, 7.798, 10.95], [4.303, 3.064, 9.554], [10.471, 1.883, 11.735], [2.967, 1.622, 5.737], [2.766, 3.223, 5.426], [8.082, 9.222, 8.704], [2.188, 3.916, 7.795], [7.652, 7.797, 9.416], [0.957, 2.592, 10.69], [8.873, 7.211, 5.178], [7.969, 4.474, 8.172], [9.904, 9.843, 5.166], [2.728, 4.519, 6.38], [8.985, 5.675, 12.248], [0.227, 0.651, 5.707], [0.451, 7.987, 6.548], [4.494, 1.259, 5.244], [7.364, 3.631, 11.948], [9.1, 10.0, 9.666], [8.268, 4.689, 9.753], [2.955, 8.416, 9.076], [1.299, 1.583, 9.518], [6.55, 4.098, 14.59], [8.563, 2.838, 5.784], [4.422, 4.35, 12.042], [8.208, 5.837, 5.754], [6.705, 2.217, 9.854], [2.876, 1.287, 7.331], [5.329, 1.886, 12.222], [8.455, 3.114, 7.398], [5.592, 3.574, 5.65], [0.39, 7.322, 11.83], [9.53, 8.482, 5.994], [0.432, 0.506, 7.323], [6.58, 5.996, 5.707], [1.726, 0.815, 5.045], [2.52, 7.927, 10.561], [4.114, 5.325, 6.641], [0.811, 6.047, 8.334], [7.326, 1.817, 5.369], [6.534, 8.821, 15.734], [4.692, 0.547, 9.75], [3.562, 3.837, 10.789], [5.489, 9.656, 9.637], [1.43, 6.865, 7.082], [6.748, 2.192, 11.472], [1.761, 5.754, 5.931], [7.838, 5.036, 11.28], [1.1, 9.873, 11.885], [8.563, 4.352, 5.098], [2.524, 8.013, 13.235], [5.712, 1.647, 7.482], [4.564, 8.497, 9.072], [5.797, 2.002, 5.912], [6.047, 9.033, 11.104], [2.737, 7.598, 7.712], [9.898, 2.016, 5.403], [8.376, 2.932, 21.142], [9.85, 9.931, 22.526], [2.341, 7.084, 16.375], [9.851, 2.931, 22.526], [2.012, 8.18, 21.423], [7.259, 7.904, 19.174], [0.645, 4.679, 22.894], [3.125, 6.43, 21.139], [9.166, 3.889, 15.64], [5.846, 6.432, 20.945], [8.704, 1.182, 22.955], [3.453, 4.681, 22.953], [8.374, 6.434, 21.143], [0.315, 1.297, 17.522], [5.971, 2.899, 18.738], [2.622, 8.678, 15.245], [0.645, 8.181, 22.897], [1.603, 3.83, 17.031], [5.845, 9.931, 20.945], [5.96, 6.346, 18.831], [5.057, 4.676, 17.492], [9.02, 8.04, 18.06], [0.599, 2.93, 20.938], [5.894, 1.18, 22.902], [3.128, 2.931, 21.138], [8.705, 8.183, 22.955], [4.599, 2.93, 22.529], [4.163, 9.922, 14.45], [7.263, 1.182, 21.43], [3.452, 1.182, 22.952], [8.019, 8.504, 16.391], [10.08, 6.356, 17.982], [7.264, 4.682, 21.429], [4.11, 6.968, 18.536], [5.814, 5.523, 15.781], [1.077, 10.108, 18.386], [0.596, 9.93, 20.939], [6.95, 4.611, 19.333], [0.597, 6.431, 20.94], [8.706, 4.684, 22.954], [9.525, 9.472, 15.144], [7.261, 8.182, 21.432], [2.014, 4.679, 21.423], [5.616, 7.502, 15.471], [4.334, 0.697, 16.123], [2.106, 6.552, 18.284], [5.948, 1.515, 14.762], [4.596, 9.93, 22.529], [1.717, 8.279, 19.172], [3.412, 2.206, 15.011], [7.151, 1.339, 19.242], [7.813, 2.574, 15.266], [2.013, 1.181, 21.422], [9.85, 6.431, 22.526], [2.807, 10.04, 16.88], [5.894, 4.68, 22.899], [7.297, 2.822, 17.155], [4.597, 6.43, 22.529], [5.849, 2.93, 20.944], [8.824, 1.295, 17.97], [1.991, 4.743, 19.312], [5.779, 9.858, 16.734], [3.452, 8.181, 22.951], [9.532, 3.188, 18.569], [0.645, 1.182, 22.894], [8.602, 0.786, 16.023], [0.051, 8.924, 16.831], [9.444, 9.965, 18.741], [1.027, 2.952, 18.717], [3.124, 9.931, 21.139], [8.373, 9.932, 21.142], [5.893, 8.181, 22.904], [4.912, 9.408, 18.941], [9.597, 7.714, 14.118], [8.421, 8.258, 11.896], [8.93, 4.749, 17.408], [5.829, 0.108, 13.328], [4.445, 2.111, 17.623], [1.013, 0.755, 13.351], [3.623, 6.201, 12.836], [9.352, 0.083, 11.511], [2.37, 2.885, 11.472], [1.989, 1.209, 19.32], [9.645, 0.304, 13.579], [7.287, 6.026, 17.16], [3.392, 3.665, 16.485], [4.092, 4.819, 14.968], [4.806, 3.213, 13.79], [1.115, 9.853, 14.724], [7.09, 9.444, 14.332]]}, "structure_after_r2SCAN": {"cell_angstrom": [10.5, 10.5, 28.0], "elements": "O O O Si O Si Si Si Si O O O Si O O Si O O Si O Si O O Si O Si O Si O Si O O O O O Si O O Si O Si O O O O O O Si O O O O O O O Si O Si Si Si Si O Si O O O O O Si O O O O Hf O Hf Hf O O O O O O O O O Hf Hf O O O Hf O Hf O O O O Hf O Hf O O O Hf O Hf Hf O O O O Hf Hf Hf O Hf Hf O Hf O O O Hf Hf Hf O O O Hf O Hf O O O O O O O O Hf O O O Ag O O Sc Sc O Sc Ag Sc O O O O Sc O Sc O O", "tags": "101001111001011111000011000010001111110101010010000100011110101101010100221221221222211121211122222122112111212212211112111122121221112121111222111111111111111111", "positions_angstrom": [[2.795, 5.033, 10.092], [8.64, 5.703, 7.325], [2.198, 9.797, 8.897], [5.654, 4.928, 6.515], [6.681, 10.021, 8.625], [5.317, 1.874, 9.053], [9.63, 7.1, 12.443], [1.697, 8.261, 11.861], [1.566, 4.792, 9.038], [6.353, 4.644, 7.962], [8.553, 8.902, 7.207], [0.471, 3.961, 9.91], [1.719, 0.686, 8.306], [7.75, 0.825, 11.91], [6.759, 6.218, 11.271], [7.203, 7.736, 10.91], [4.317, 3.027, 9.609], [10.455, 1.855, 11.638], [2.967, 1.622, 5.737], [2.766, 3.223, 5.426], [8.082, 9.222, 8.704], [2.188, 3.916, 7.795], [7.646, 7.778, 9.368], [0.953, 2.611, 10.656], [8.873, 7.211, 5.178], [7.969, 4.474, 8.172], [9.904, 9.843, 5.166], [2.728, 4.519, 6.38], [9.039, 5.592, 12.205], [0.227, 0.651, 5.707], [0.451, 7.987, 6.548], [4.494, 1.259, 5.244], [7.357, 3.558, 11.861], [9.145, 9.97, 9.63], [8.306, 4.659, 9.732], [2.997, 8.428, 9.065], [1.346, 1.61, 9.498], [7.169, 3.708, 14.49], [8.563, 2.838, 5.784], [4.454, 4.214, 12.133], [8.208, 5.837, 5.754], [6.744, 2.138, 9.79], [2.876, 1.287, 7.331], [5.48, 1.68, 12.177], [8.455, 3.114, 7.398], [5.592, 3.574, 5.65], [0.474, 7.214, 11.561], [9.53, 8.482, 5.994], [0.432, 0.506, 7.323], [6.58, 5.996, 5.707], [1.726, 0.815, 5.045], [2.662, 7.979, 10.578], [4.114, 5.325, 6.641], [0.811, 6.047, 8.334], [7.326, 1.817, 5.369], [7.087, 8.549, 15.587], [4.687, 0.51, 9.746], [3.582, 3.8, 10.867], [5.501, 9.63, 9.634], [1.43, 6.865, 7.082], [6.856, 2.064, 11.399], [1.761, 5.754, 5.931], [7.86, 4.974, 11.256], [1.054, 9.789, 11.9], [8.563, 4.352, 5.098], [2.471, 7.905, 13.245], [5.712, 1.647, 7.482], [4.606, 8.483, 9.009], [5.797, 2.002, 5.912], [6.092, 8.982, 11.09], [2.737, 7.598, 7.712], [9.898, 2.016, 5.403], [9.127, 2.662, 20.967], [10.601, 9.661, 22.352], [2.932, 6.901, 16.226], [10.602, 2.661, 22.352], [2.763, 7.911, 21.248], [8.036, 7.581, 18.984], [1.396, 4.409, 22.719], [3.876, 6.161, 20.964], [9.876, 3.357, 15.272], [6.597, 6.163, 20.77], [9.455, 0.912, 22.78], [4.204, 4.411, 22.778], [9.125, 6.164, 20.968], [0.939, 1.028, 17.461], [6.708, 2.649, 18.545], [2.731, 8.616, 15.255], [1.396, 7.912, 22.722], [2.162, 3.605, 16.857], [6.596, 9.662, 20.771], [6.694, 6.059, 18.676], [5.848, 4.394, 17.38], [9.69, 7.677, 17.774], [1.35, 2.66, 20.764], [6.644, 0.911, 22.727], [3.878, 2.662, 20.963], [9.456, 7.914, 22.78], [5.35, 2.66, 22.354], [4.463, 9.701, 14.384], [8.014, 0.913, 21.256], [4.203, 0.912, 22.777], [8.599, 8.3, 16.224], [10.928, 6.081, 17.704], [8.015, 4.412, 21.254], [4.828, 6.653, 18.337], [6.608, 5.188, 15.671], [1.732, 9.858, 18.347], [1.347, 9.66, 20.765], [7.641, 4.343, 19.191], [1.348, 6.162, 20.765], [9.457, 4.414, 22.779], [9.978, 9.403, 14.983], [8.012, 7.913, 21.257], [2.766, 4.41, 21.248], [6.379, 7.129, 15.302], [4.855, 0.447, 16.045], [2.725, 6.285, 18.111], [6.414, 1.219, 14.671], [5.347, 9.661, 22.355], [2.443, 8.014, 19.01], [3.979, 2.064, 15.021], [7.862, 1.063, 19.112], [8.433, 2.099, 14.998], [2.764, 0.912, 21.248], [10.601, 6.162, 22.351], [3.274, 9.866, 16.822], [6.645, 4.411, 22.724], [8.022, 2.517, 16.971], [5.348, 6.16, 22.354], [6.6, 2.661, 20.77], [9.463, 1.047, 17.87], [2.78, 4.442, 19.113], [6.243, 9.515, 16.583], [4.203, 7.911, 22.776], [10.214, 3.0, 18.373], [1.396, 0.912, 22.719], [9.05, 0.4, 16.059], [0.783, 8.626, 16.413], [10.14, 9.556, 18.474], [1.684, 2.694, 18.58], [3.875, 9.662, 20.964], [9.124, 9.662, 20.968], [6.644, 7.911, 22.729], [5.489, 8.93, 18.859], [9.924, 7.672, 13.893], [8.511, 8.167, 11.796], [9.851, 4.401, 16.99], [6.086, -0.148, 13.25], [5.101, 1.876, 17.52], [1.152, 0.933, 13.242], [3.641, 6.006, 13.45], [9.507, -0.019, 11.467], [2.338, 2.854, 11.503], [2.69, 0.952, 19.161], [9.754, 0.532, 13.654], [8.178, 5.698, 16.959], [4.038, 3.482, 16.482], [4.758, 4.649, 14.958], [5.268, 3.024, 13.758], [1.44, 10.101, 14.561], [7.49, 9.263, 14.181]]}, "run_times": ["melt and quench of 2 cells with the learned potential PET-MAD, 64 runs (162 atoms): 1,986 to 4,595 s each on 4 vCPUs (AMD EPYC, Intel Xeon).", "r²SCAN relaxation, 125 runs (162 atoms): 136 to 668 s each on 16 vCPUs (AMD EPYC, Intel Xeon).", "HSE06 single point, 4 runs (162 atoms): 524 to 683 s each on 16 vCPUs (AMD EPYC)."]}